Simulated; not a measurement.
{"formula": "Cs3Zn2PaO6", "space_group": "P-3m1", "property": "refractive index and optical absorption", "method": {"name": "r²SCAN by independent particles, moved to HSE06's gap, without excitons, local fields, phonons or spin–orbit coupling", "program": "dft", "known_error": "In our tests on 54 crystals with direct gaps over 1.2 eV, it missed the refractive index measured below the gap by 3% on average, while Abbe numbers were about a quarter too high, and absorption near the edge was often only half the measured."}, "notes": ["If p, d or f levels of Pa form a band edge, spin–orbit coupling mixes them, which can brighten a weak or forbidden transition, though not one that parity forbids, and can shrink the spread between polarisations. r²SCAN misplaces the f levels of Pa, so the transitions from or to them are unreliable.", "The onsets share the error of HSE06's gap. In our three tests on gaps that end in an empty f level, HSE06 without spin–orbit coupling lay 0 to 1.1 eV above the measured optical gap.", "The remaining notes are on the crystal's structure and ground state.", "Few compounds of Pa have been made, so a missing competing phase is likelier than usual.", "Where empty 5f levels set the gap, that in r²SCAN can be far narrower than a hybrid functional's, and we haven't tested it against measurement."], "structure": {"cell": {"a": 6.248, "c": 7.68}, "sites": [["Cs", "1a", 0, 0, 0], ["Cs", "2d", "1/3", "2/3", 0.2514], ["Zn", "2d", "1/3", "2/3", 0.6777], ["Pa", "1b", 0, 0, 0.5], ["O", "6i", 0.161, 0.839, 0.6728]], "relaxed_in": "r²SCAN", "starting_structure": "a calculated one from the Alexandria database"}, "values": {"refractive_index_at_long_wavelengths": 1.81, "electronic_permittivity": 3.27, "refractive_index_at_589_nm": 1.85, "refractive_index_at_589_nm_by_polarisation": {"across c": 1.86, "along c": 1.83}, "birefringence_at_long_wavelengths": 0.025, "birefringence_at_589_nm": 0.03, "abbe_number": 30, "onset_of_direct_absorption_at_1_per_μm_eV": 4.34, "onset_above_band_gap_eV": 0.73, "onset_of_direct_absorption_at_10_per_μm_eV": 5.09, "direct_absorption_at_589_nm_per_μm": 0, "efficiency_of_an_ideal_solar_cell_0.5_μm_thick_by_direct_absorption_percent": 0.0}, "ground_state": {"method": "r²SCAN", "program": "dft", "energy_above_hull_meV_per_atom": 4, "magnetic_order": "none"}, "notes_on_the_results": {"notes": ["Every transition is moved up by 1.02 eV, which makes the least direct gap 3.92 eV, as in HSE06. The band gap in HSE06 is 3.61 eV, and without phonons nothing is absorbed between the two.", "The transition across r²SCAN's least direct gap, at A, is weak: its Kane energy 2|p|²/m is 0.05 eV, as a mean over polarisations (0.08 across c and 0.00 along c). That is summed over the 2 transitions within about 0.03 eV of the lowest. The first transition at that point whose mean Kane energy is 1 eV or more lies 2.53 eV higher.", "Direct absorption that is under 1 per μm, but can still matter in a thick piece, begins at the least direct gap of 3.92 eV.", "Some polarisation reaches 1 per μm at 4.33 eV, and at 4.72 eV all of them do, a spread of 0.39 eV. By axis, it is first reached at 4.33 eV across c and 4.72 eV along c.", "Up to 11 eV, the mean ε₂, smoothed by 0.1 eV, has 5 peaks, of which the lowest in energy and the most prominent are 2.1 at 5.5 eV, 2.8 at 6.7 eV, 2.9 at 9.0 eV and 2.8 at 10.1 eV.", "Spin–orbit coupling, which is left out, narrows the band gap by 0.08 eV, but hardly changes the least direct one."]}, "run_times": {"this_property": ["HSE06 single point with band energies (12 atoms, 36 k-points, bands at 3 k-points): 84 s on 16 vCPUs (Intel Xeon).", "r²SCAN single point with independent-particle optics (12 atoms, 100 k-points, 112 bands, k·p interpolation between the k-points): 41 s on 4 vCPUs (Intel Xeon).", "r²SCAN single point with independent-particle optics (12 atoms, 100 k-points, 1 k-point for the optics, 35 empty bands): 18 s on 4 vCPUs (Intel Xeon).", "Together these used 26 vCPU-minutes."]}}